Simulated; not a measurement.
{"formula": "K2SeBr6", "space_group": "P4/mnc", "property": "orbital make-up of the electronic states", "method": {"name": "r²SCAN+rVV10, with Löwdin's projections of the states", "program": "our DFT code", "known_error": "In our tests on 61 crystals, our DFT code and VASP agreed within 0.05 eV on a centre and 1 point on a share nine times in ten, but another choice of orbitals often changes a share by 10 to 60% of itself, and typically moves a centre by 0.1 eV, or by 0.3 for an early metal's d and 0.7 for a metal's p."}, "notes": ["Our DFT code projects the states on free atoms' orbitals, made orthogonal by Löwdin's method, and our own script averages over energy, so counts and shares are approximate.", "A shell's centre is the mean energy of the middle 80% of its filled states, over all its element's atoms, and its marks are the means around their 10% and 90% points. Its count includes its share of the bonds, so a formally empty shell has one too.", "Energies are from the valence-band top, and states are counted down to −17 eV. A shell may have gaps between its marks, so its centre is a mean and needn't be a level. Weight in a distant band can pull a mark far out, and the centre too.", "The shares of the highest filled and the lowest empty state are means over any states that are degenerate with them. Those within 0.3 eV can differ, since a flatter band nearby can outweigh that state.", "The rest of the states lies in shells that aren't named, such as most elements' outer s, or in no orbital, as between the atoms. Most metals' empty p shells aren't projected on, so their neighbours' counts and shares take in part of that weight.", "These states are calculated without spin–orbit coupling, which would split Br 4p and Se 4p.", "The remaining notes are on the crystal's structure and ground state.", "The gap of a halide in r²SCAN+rVV10 is typically 25 to 35% too narrow, by our tests."], "values": {"filled_shells": {"K 3p": {"electrons_per_atom": 6.0, "centre_eV": -12.22, "lower_mark_eV": -12.3, "upper_mark_eV": -12.1}, "Se 4p": {"electrons_per_atom": 3.2, "centre_eV": null, "lower_mark_eV": null, "upper_mark_eV": -3.9}, "Br 4p": {"electrons_per_atom": 5.4, "centre_eV": -1.36, "lower_mark_eV": -3.6, "upper_mark_eV": -0.4}}, "shares_within_0.3_eV_of_the_valence_band_top_percent": {"Br 4p": 94, "the rest": 6}, "shares_within_0.3_eV_of_the_conduction_band_bottom_percent": {"Br 4p": 48, "Se 4p": 46, "the rest": 7}, "shares_of_the_highest_filled_state_percent": {"Br 4p": 90, "the rest": 10}, "shares_of_the_lowest_empty_state_percent": {"Se 4p": 47, "Br 4p": 46, "the rest": 7}}, "structure": {"cell": {"a": 7.163, "c": 10.763}, "sites": [["K", "4d", 0, 0.5, 0.25], ["Se", "2a", 0, 0, 0], ["Br", "4e", 0, 0, 0.2403], ["Br", "8h", 0.2053, 0.2957, 0]], "relaxed_in": "r²SCAN+rVV10", "starting_structure": "a calculated one from the Materials Cloud three-dimensional crystals database, as copied in the data set Massive Atomic Diversity"}, "ground_state": {"method": "r²SCAN+rVV10", "program": "our DFT code", "energy_above_hull_meV_per_atom": 0, "magnetic_order": "none"}, "notes_on_the_results": {"notes": ["Part of Se 4p lies far down, among the s bands, which pull its lower mark down to −10.9 eV, and can pull its centre too, which comes out at −4.98 eV, so neither is given as a value.", "The highest energy at which K 3p holds most of the states is −12.12 eV, with no empty range between that and the next filled states."]}, "run_times": {"this_property": ["Our DFT code, r²SCAN+rVV10 single point with density of states (18 atoms, 48 k-points, 384-point k-mesh for the density of states): 31 s on 16 vCPUs (AMD EPYC)."]}}